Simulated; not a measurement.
{"formula": "SnTa(PO4)3", "space_group": "R3c", "property": "electric field gradients and quadrupole couplings", "method": {"name": "r²SCAN", "program": "dft", "known_error": "In our tests on 74 crystals, 83 quadrupole couplings of various elements lay typically 10% from the measured ones, and within 25% four times in five, though small ones can be far off."}, "notes": ["The gradients are for atoms at rest. Vzz is the tensor's principal value of largest size. A coupling is the size of eQVzz/h, for the isotope's tabulated quadrupole moment Q (Stone, IAEA, INDC(NDS)-0833, 2021). A site's number counts its element's sites in the structure's order.", "Spin–orbit coupling is left out, which can move the gradients at and beside Sn and Ta. In our tests it moved some heavy elements' by next to nothing, and Bi's in Bi₂Se₃ by over half.", "The remaining notes are on the crystal's structure and ground state.", "In a wide-gap oxide of Ti, V, Nb, Ta, Mo or W, the gap in r²SCAN is typically 0 to 15% below the measured edge of absorption, by our tests."], "structure": {"cell": {"a": 8.667, "c": 22.494}, "sites": [["Sn", "6a", 0, 0, -0.0002], ["Ta", "6a", 0, 0, 0.212], ["P", "18b", 0.002, 0.2861, 0.1046], ["O", "18b", 0.0377, 0.2012, 0.7609], ["O", "18b", 0.0401, 0.2094, 0.0498], ["O", "18b", 0.1566, 0.4716, 0.1138], ["O", "18b", 0.1674, 0.4683, 0.826]], "relaxed_in": "r²SCAN", "starting_structure": "a calculated one from the Materials Project"}, "values": {"sites": {"Sn": {"Vzz_1e21_V_per_m2": 1.03, "asymmetry": 0.0}, "Ta": {"Vzz_1e21_V_per_m2": 1.63, "asymmetry": 0.0, "isotope": "181Ta", "quadrupole_coupling_size_MHz": 125, "highest_NQR_line_MHz": 26.8}, "P": {"Vzz_1e21_V_per_m2": -2.05, "asymmetry": 0.22}, "O1": {"Vzz_1e21_V_per_m2": 9.86, "asymmetry": 0.08, "Vzz_axis": "towards a neighbouring P", "isotope": "17O", "quadrupole_coupling_size_MHz": 6.11, "highest_NQR_line_MHz": 1.83}, "O2": {"Vzz_1e21_V_per_m2": 11.8, "asymmetry": 0.11, "Vzz_axis": "towards a neighbouring P", "isotope": "17O", "quadrupole_coupling_size_MHz": 7.3, "highest_NQR_line_MHz": 2.19}, "O3": {"Vzz_1e21_V_per_m2": 12.2, "asymmetry": 0.17, "Vzz_axis": "towards a neighbouring P", "isotope": "17O", "quadrupole_coupling_size_MHz": 7.57, "highest_NQR_line_MHz": 2.26}, "O4": {"Vzz_1e21_V_per_m2": 10.2, "asymmetry": 0.05, "Vzz_axis": "towards a neighbouring P", "isotope": "17O", "quadrupole_coupling_size_MHz": 6.32, "highest_NQR_line_MHz": 1.89}}}, "ground_state": {"method": "r²SCAN", "program": "dft", "energy_above_hull_meV_per_atom": 0, "magnetic_order": "none"}, "notes_on_the_results": {"notes": ["By Löwdin's projections, O2's p orbital along the axis of Vzz holds 1.52 electrons, and the two across it 1.81 each on average; O3's p orbital along the axis of Vzz holds 1.52 electrons, and the two across it 1.81 each on average; O4's p orbital along the axis of Vzz holds 1.54 electrons, and the two across it 1.77 each on average. These counts move charge from anions to cations, so they compare only between sites with like neighbours, and to about 0.03 electron. In our tests such counts followed large changes of a gradient, but not always those of about 10%."]}, "run_times": {"this_property": ["r²SCAN single point with electric field gradients (34 atoms, 108 k-points): 13 s on 16 vCPUs (AMD EPYC).", "r²SCAN single point (34 atoms, 108 k-points): 21 s on 16 vCPUs (AMD EPYC).", "Together these used 9.1 vCPU-minutes."]}}